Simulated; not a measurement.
{"formula": "AgGaMo2O8", "space_group": "P-3m1", "property": "elastic stiffness", "method": {"name": "r²SCAN, from the stresses under small strains with the atoms relaxed, at 0 K", "program": "dft", "known_error": "In our tests of r²SCAN on semiconductors and insulators without moments, the bulk modulus was typically 6% from the measured one (167 crystals), and the shear modulus 4%, mostly too high (57)."}, "notes": ["The remaining notes are on the crystal's structure and ground state.", "r²SCAN puts Cu's and Ag's filled d levels too high, so such a compound's gap is typically 0.8 to 1.5 eV too narrow, and can close."], "caution": "Some of these results are doubtful; see the notes after them.", "structure": {"cell": {"a": 5.637, "c": 6.365}, "sites": [["Ag", "1a", 0, 0, 0], ["Ga", "1b", 0, 0, 0.5], ["Mo", "2d", "1/3", "2/3", 0.2273], ["O", "2d", "1/3", "2/3", 0.9581], ["O", "6i", 0.1598, 0.8402, 0.3153]], "relaxed_in": "r²SCAN", "starting_structure": "a calculated one from the Alexandria database"}, "values": {"bulk_modulus_GPa": null, "shear_modulus_GPa": null, "young_modulus_GPa": null, "poisson_ratio": null, "elastically_stable": null, "elastic_constants_GPa": null, "density_g_per_cm3": 4.72}, "ground_state": {"method": "r²SCAN", "program": "dft", "energy_above_hull_meV_per_atom": 26, "magnetic_order": "none"}, "notes_on_the_results": {"notes": ["A strain of about 1% moves atoms by up to 0.43 Å, too far for the stresses to be taken as linear in it, so there are no reliable elastic constants. The crystal is very soft along that motion, or unstable. Atoms of the site O2, counting that element's sites in the structure's order, move furthest, one of them roughly along [01−1], under the strain ε₁ = +0.2%, ε₂ = +0.8%, ε₆ = +0.9% (x along a and y in the plane of a and b).", "A linear fit to the stresses all the same gives, in GPa, C₁₁ = 126, C₁₂ = 140, C₁₃ = 38.6, C₃₃ = 34.3, C₄₄ = 10.4, C₁₄ = −6.0 (atoms relaxed under strains of about 1%, x along a and y in the plane of a and b). By those the crystal would be mechanically unstable, but such a fit can't show that it is. These numbers may be far off, and don't count as results."]}, "run_times": {"this_property": ["r²SCAN relaxation in a fixed cell for the elastic constants, 4 runs (12 atoms, 5×5×5 k-mesh, 10 steps): 16 to 25 s each on 16 vCPUs (AMD EPYC), summing to 77 s."]}}